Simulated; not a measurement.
{"formula": "NaCaHoBr6", "space_group": "P-31c", "property": "band gap", "method": {"name": "HSE06, without phonons or spin–orbit coupling", "program": "our DFT code"}, "notes": ["Real 4f levels can lie within the gap, and absorb light below it.", "The remaining notes are on the crystal's structure and ground state.", "Ho is calculated as trivalent, with its 4f electrons held in the core, so their moment and levels are left out. Its PAW file is pslibrary's, regenerated with an added f projector that was set by agreement with VASP."], "values": {"band_gap_eV": 5.37, "gap_type": "indirect", "valence_top_at": "Γ", "conduction_bottom_at": "M", "least_direct_gap_eV": 5.5, "least_direct_gap_at": "M"}, "structure": {"cell": {"a": 7.165, "c": 12.794}, "sites": [["Na", "2b", 0, 0, 0], ["Ca", "2c", "1/3", "2/3", 0.25], ["Ho", "2d", "2/3", "1/3", 0.25], ["Br", "12i", 0.0109, 0.3537, 0.6259]], "relaxed_in": "r²SCAN+rVV10", "starting_structure": "a calculated one from the Alexandria database"}, "ground_state": {"method": "r²SCAN+rVV10", "program": "our DFT code", "energy_above_hull_meV_per_atom": 0, "band_gap_eV": 4.62, "magnetic_order_without_4f_moments": "none"}, "notes_on_the_results": {"on_the_method": {"known_error": "In our tests on ten ionic halides to which it gave 4 to 6 eV, HSE06 was 1.1 to 2.6 eV narrower than the measured band gap."}}, "run_times": {"this_property": ["Our DFT code, HSE06 single point with band energies (18 atoms, 12 k-points, bands at 3 k-points): 2.6 min on 16 vCPUs (Intel Xeon)."]}}